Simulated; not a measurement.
{"formula": "Na2ICl", "space_group": "R-3m", "property": "band gap", "method": {"name": "HSE06, without phonons or spin–orbit coupling, but for the values that name the coupling", "program": "dft"}, "notes": ["The change that spin–orbit coupling makes to the gap is from HSE06 made self-consistent with it."], "values": {"band_gap_eV": 4.26, "gap_type": "direct", "valence_top_at": "Γ", "conduction_bottom_at": "Γ", "least_direct_gap_eV": 4.26, "band_gap_with_spin_orbit_eV": 3.89, "least_direct_gap_with_spin_orbit_eV": 3.89}, "structure": {"cell": {"a": 4.248, "c": 20.729}, "sites": [["Na", "6c", 0, 0, 0.2393], ["I", "3a", 0, 0, 0], ["Cl", "3b", 0, 0, 0.5]], "relaxed_in": "r²SCAN+rVV10", "starting_structure": "a calculated one from the Alexandria database"}, "ground_state": {"method": "r²SCAN+rVV10", "program": "dft", "energy_above_hull_meV_per_atom": 36, "band_gap_eV": 3.82, "band_gap_with_spin_orbit_eV": 3.47, "magnetic_order": "none"}, "notes_on_the_results": {"on_the_method": {"known_error": "In our tests on ten ionic halides to which it gave 4 to 6 eV, HSE06 was 1.1 to 2.6 eV narrower than the measured band gap."}}, "run_times": {"this_property": ["HSE06 single point with band energies (4 atoms, 49 k-points, bands at 1 k-point): 7 s on 16 vCPUs (Intel Xeon).", "HSE06 single point (4 atoms, 32 k-points): 4 s on 16 vCPUs (Intel Xeon).", "HSE06+SOC single point (4 atoms, 32 k-points): 19 s on 16 vCPUs (Intel Xeon).", "Together these used 8.0 vCPU-minutes."]}}